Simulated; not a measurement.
{"formula": "C8H10K4O13", "space_group": "C2", "property": "Bader charges", "method": {"name": "r²SCAN+rVV10, with Bader's analysis of the density", "program": "our DFT code", "known_error": "In our tests on over 100 crystals, our DFT code's and VASP's mean charges of an element differed by 0.01 e in the median, and by about 0.3 e at most, in perchlorates, where our DFT code's match a calculation with all the electrons."}, "notes": ["Sites are numbered by element in the order of the structure's list, and are given only where an element's atoms differ by 0.05 e or more.", "A Bader charge is not an oxidation state: in a salt it's usually smaller, and in an alloy it also counts how the atoms share the space.", "Our own script averages the atoms' charges, and gives any maximum of the density on a bond between two like atoms of a non-metal or metalloid to those atoms.", "The remaining notes are on the crystal's structure and ground state.", "The gap in r²SCAN+rVV10 is typically 20 to 30% too narrow, by our tests."], "structure": {"cell": {"a": 15.364, "b": 4.975, "c": 12.489, "beta": 127.84}, "sites": [["K", "4c", 0.1203, 0, 0.3873], ["K", "4c", 0.16, 0.4742, 0.1581], ["H", "4c", 0.0266, 0.9735, 0.9642], ["H", "4c", 0.0163, 0.4726, 0.599], ["H", "4c", 0.1123, 0.9523, 0.6303], ["H", "4c", 0.1424, 0.2594, 0.8114], ["H", "4c", 0.2048, 0.947, 0.0246], ["C", "4c", 0.0582, 0.5706, 0.8336], ["C", "4c", 0.0948, 0.5778, 0.669], ["C", "4c", 0.1417, 0.4799, 0.8114], ["C", "4c", 0.1687, 0.5019, 0.6299], ["O", "2a", 0, 0.0955, 0], ["O", "4c", 0.0379, 0.4811, 0.2478], ["O", "4c", 0.0762, 0.8583, 0.6625], ["O", "4c", 0.0896, 0.7352, 0.9283], ["O", "4c", 0.1816, 0.2556, 0.6205], ["O", "4c", 0.2108, 0.6902, 0.6089], ["O", "4c", 0.2485, 0.5857, 0.9072]], "relaxed_in": "r²SCAN+rVV10", "starting_structure": "a measured one from the Crystallography Open Database"}, "values": {"mean_charges_e": {"K": 0.88, "H": 0.4, "C": 1.13, "O": -1.27}, "charges_of_unlike_sites_e": {"H1": 0.62, "H2": 0.04, "H3": 0.63, "H4": 0.06, "H5": 0.64, "C1": 1.73, "C2": 0.52, "C3": 0.53, "C4": 1.75, "O1": -1.28, "O2": -1.3, "O3": -1.21, "O4": -1.31, "O5": -1.31, "O6": -1.3, "O7": -1.21}, "mean_basin_volumes_Å3": {"K": 20.0, "H": 3.4, "C": 5.3, "O": 16.9}}, "ground_state": {"method": "r²SCAN+rVV10", "program": "our DFT code", "energy_above_hull_meV_per_atom": 124, "magnetic_order": "none"}, "run_times": {"this_property": ["Our DFT code, r²SCAN+rVV10 single point with Bader charges (35 atoms, 108 k-points): 29 s on 16 vCPUs (AMD EPYC)."]}}